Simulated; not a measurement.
{"series": "Ions by the loss of Cl from CClX2, in the gas", "what_changes": "the ligand X", "about": "These values are gathered from the members' own records, and the series may have further members that aren't given here. A pair of members is compared in the methods that have both. The methods disagree on it if two put it in opposite orders, each by more than any stated margin, and it's otherwise too close to tell if one is within that margin. Signs are counted likewise. A percentage is null where the mean size is within the margin. Agreement between methods doesn't show that they're right.", "quantities": [{"quantity": "the threshold at 0 K of dissociative attachment, with the electron on what is lost, in eV", "methods_and_checks": ["A threshold is the least energy that an electron has to bring for the parts at rest, with no barrier or resonance calculated, and a negative one means that the step gives out energy. Single points in PySCF, in a triple-zeta basis with diffuse functions (quadruple zeta for CCSD(T)), on ωB97X-D3(BJ) structures, with a shared spin–orbit shift and, unless the value is vertical, zero-point energy. A member may never have been made. Each ion has the lowest form that any start reached. Other isomers weren't searched for, and may lie lower. Thresholds of attachment aren't checked against measurements."], "members": [{"member": "e⁻ + CH2Cl → CH2 + Cl⁻ (X = H)", "ωB97M-V": 0.52, "PBE0-D3(BJ)": 0.6, "r²SCAN-D4": 0.47, "B2GP-PLYP-D3(BJ)": 0.47, "CCSD(T)": 0.47}, {"member": "e⁻ + CF2Cl → CF2 + Cl⁻ (X = F)", "ωB97M-V": -1.57, "PBE0-D3(BJ)": -1.13, "r²SCAN-D4": -1.11, "B2GP-PLYP-D3(BJ)": -1.41, "CCSD(T)": -1.55}, {"member": "e⁻ + CClBr2 → CBr2 + Cl⁻ (X = Br)", "ωB97M-V": -0.62, "PBE0-D3(BJ)": -0.35, "r²SCAN-D4": -0.46, "B2GP-PLYP-D3(BJ)": -0.53, "CCSD(T)": -0.67}, {"member": "e⁻ + CClI2 → CI2 + Cl⁻ (X = I)", "ωB97M-V": -0.41, "PBE0-D3(BJ)": -0.23, "r²SCAN-D4": -0.37, "B2GP-PLYP-D3(BJ)": -0.4, "CCSD(T)": -0.55}], "agreement": {"margin": 0.05, "all methods": {"on_each_member's_sign": {"agree": 4, "disagree": 0}, "on_each_pair's_order": {"agree": 6, "disagree": 0}}, "PBE0-D3(BJ) against ωB97M-V": {"on_each_member's_sign": {"agree": 4, "disagree": 0}, "on_each_pair's_order": {"agree": 6, "disagree": 0}, "mean_difference": 0.243, "mean_absolute_difference_as_percent_of_the_mean_size": 31.1, "mean_absolute_difference_in_changes_between_members_as_percent_of_their_mean_size": 18.1}, "r²SCAN-D4 against ωB97M-V": {"on_each_member's_sign": {"agree": 4, "disagree": 0}, "on_each_pair's_order": {"agree": 6, "disagree": 0}, "mean_difference": 0.152, "mean_absolute_difference_as_percent_of_the_mean_size": 22.8, "mean_absolute_difference_in_changes_between_members_as_percent_of_their_mean_size": 25.5}, "B2GP-PLYP-D3(BJ) against ωB97M-V": {"on_each_member's_sign": {"agree": 4, "disagree": 0}, "on_each_pair's_order": {"agree": 6, "disagree": 0}, "mean_difference": 0.0525, "mean_absolute_difference_as_percent_of_the_mean_size": 9.9, "mean_absolute_difference_in_changes_between_members_as_percent_of_their_mean_size": 11.0}, "CCSD(T) against ωB97M-V": {"on_each_member's_sign": {"agree": 4, "disagree": 0}, "on_each_pair's_order": {"agree": 6, "disagree": 0}, "mean_difference": -0.055, "mean_absolute_difference_as_percent_of_the_mean_size": 8.3, "mean_absolute_difference_in_changes_between_members_as_percent_of_their_mean_size": 7.4}}}, {"quantity": "the threshold at 0 K of dissociative ionisation, in eV", "methods_and_checks": ["A threshold is the least energy that an electron has to bring for the parts at rest, with no barrier or resonance calculated, and a negative one means that the step gives out energy. Single points in PySCF, in a triple-zeta basis with diffuse functions (quadruple zeta for CCSD(T)), on ωB97X-D3(BJ) structures, with a shared spin–orbit shift and, unless the value is vertical, zero-point energy. A member may never have been made. Each ion has the lowest form that any start reached. Other isomers weren't searched for, and may lie lower. The check that follows covers only the members that are marked as within it. On 16 measured thresholds of dissociative ionisation (of halomethanes, three hydrides and three carbonyls), ωB97M-V is off by a mean of 0.25 eV (2.1%), which passes the limit of 3% that was set beforehand, as do its trends."], "members": [{"member": "e⁻ + CH2Cl → CH2⁺ + Cl + 2 e⁻ (X = H)", "ωB97M-V": 14.38, "PBE0-D3(BJ)": 14.6, "r²SCAN-D4": 14.64, "B2GP-PLYP-D3(BJ)": 14.23, "CCSD(T)": 14.33}, {"member": "e⁻ + CF2Cl → CF2⁺ + Cl + 2 e⁻ (X = F)", "ωB97M-V": 13.41, "PBE0-D3(BJ)": 13.52, "r²SCAN-D4": 13.48, "B2GP-PLYP-D3(BJ)": 13.34, "CCSD(T)": 13.39}, {"member": "e⁻ + CClBr2 → CBr2⁺ + Cl + 2 e⁻ (X = Br)", "ωB97M-V": 11.77, "PBE0-D3(BJ)": 11.8, "r²SCAN-D4": 11.69, "B2GP-PLYP-D3(BJ)": 11.63, "CCSD(T)": 11.69}, {"member": "e⁻ + CClI2 → CI2⁺ + Cl + 2 e⁻ (X = I)", "ωB97M-V": 11.36, "PBE0-D3(BJ)": 11.31, "r²SCAN-D4": 11.16, "B2GP-PLYP-D3(BJ)": 11.12, "CCSD(T)": 11.13}], "agreement": {"margin": 0.05, "all methods": {"on_each_member's_sign": {"agree": 4, "disagree": 0}, "on_each_pair's_order": {"agree": 6, "disagree": 0}}, "PBE0-D3(BJ) against ωB97M-V": {"on_each_member's_sign": {"agree": 4, "disagree": 0}, "on_each_pair's_order": {"agree": 6, "disagree": 0}, "mean_difference": 0.0775, "mean_absolute_difference_as_percent_of_the_mean_size": 0.8, "mean_absolute_difference_in_changes_between_members_as_percent_of_their_mean_size": 8.3}, "r²SCAN-D4 against ωB97M-V": {"on_each_member's_sign": {"agree": 4, "disagree": 0}, "on_each_pair's_order": {"agree": 6, "disagree": 0}, "mean_difference": 0.0125, "mean_absolute_difference_as_percent_of_the_mean_size": 1.2, "mean_absolute_difference_in_changes_between_members_as_percent_of_their_mean_size": 14.3}, "B2GP-PLYP-D3(BJ) against ωB97M-V": {"on_each_member's_sign": {"agree": 4, "disagree": 0}, "on_each_pair's_order": {"agree": 6, "disagree": 0}, "mean_difference": -0.15, "mean_absolute_difference_as_percent_of_the_mean_size": 1.2, "mean_absolute_difference_in_changes_between_members_as_percent_of_their_mean_size": 4.9}, "CCSD(T) against ωB97M-V": {"on_each_member's_sign": {"agree": 4, "disagree": 0}, "on_each_pair's_order": {"agree": 6, "disagree": 0}, "mean_difference": -0.095, "mean_absolute_difference_as_percent_of_the_mean_size": 0.7, "mean_absolute_difference_in_changes_between_members_as_percent_of_their_mean_size": 6.2}}}, {"quantity": "the threshold at 0 K of dissociative attachment, with the electron on what remains, in eV", "methods_and_checks": ["A threshold is the least energy that an electron has to bring for the parts at rest, with no barrier or resonance calculated, and a negative one means that the step gives out energy. Single points in PySCF, in a triple-zeta basis with diffuse functions (quadruple zeta for CCSD(T)), on ωB97X-D3(BJ) structures, with a shared spin–orbit shift and, unless the value is vertical, zero-point energy. A member may never have been made. Each ion has the lowest form that any start reached. Other isomers weren't searched for, and may lie lower. Thresholds of attachment aren't checked against measurements."], "members": [{"member": "e⁻ + CH2Cl → CH2⁻ + Cl (X = H)", "ωB97M-V": 3.45, "PBE0-D3(BJ)": 3.58, "r²SCAN-D4": 3.51, "B2GP-PLYP-D3(BJ)": 3.43, "CCSD(T)": 3.35}, {"member": "e⁻ + CF2Cl → CF2⁻ + Cl (X = F)", "ωB97M-V": 1.86, "PBE0-D3(BJ)": 2.07, "r²SCAN-D4": 2.03, "B2GP-PLYP-D3(BJ)": 1.85, "CCSD(T)": 1.84}, {"member": "e⁻ + CClBr2 → CBr2⁻ + Cl (X = Br)", "ωB97M-V": 1.09, "PBE0-D3(BJ)": 1.15, "r²SCAN-D4": 1.02, "B2GP-PLYP-D3(BJ)": 1.02, "CCSD(T)": 0.93}, {"member": "e⁻ + CClI2 → CI2⁻ + Cl (X = I)", "ωB97M-V": 0.97, "PBE0-D3(BJ)": 0.99, "r²SCAN-D4": 0.84, "B2GP-PLYP-D3(BJ)": 0.91, "CCSD(T)": 0.79}], "agreement": {"margin": 0.05, "all methods": {"on_each_member's_sign": {"agree": 4, "disagree": 0}, "on_each_pair's_order": {"agree": 6, "disagree": 0}}, "PBE0-D3(BJ) against ωB97M-V": {"on_each_member's_sign": {"agree": 4, "disagree": 0}, "on_each_pair's_order": {"agree": 6, "disagree": 0}, "mean_difference": 0.105, "mean_absolute_difference_as_percent_of_the_mean_size": 5.7, "mean_absolute_difference_in_changes_between_members_as_percent_of_their_mean_size": 7.8}, "r²SCAN-D4 against ωB97M-V": {"on_each_member's_sign": {"agree": 4, "disagree": 0}, "on_each_pair's_order": {"agree": 6, "disagree": 0}, "mean_difference": 0.0075, "mean_absolute_difference_as_percent_of_the_mean_size": 5.8, "mean_absolute_difference_in_changes_between_members_as_percent_of_their_mean_size": 12.5}, "B2GP-PLYP-D3(BJ) against ωB97M-V": {"on_each_member's_sign": {"agree": 4, "disagree": 0}, "on_each_pair's_order": {"agree": 6, "disagree": 0}, "mean_difference": -0.04, "mean_absolute_difference_as_percent_of_the_mean_size": 2.2, "mean_absolute_difference_in_changes_between_members_as_percent_of_their_mean_size": 2.7}, "CCSD(T) against ωB97M-V": {"on_each_member's_sign": {"agree": 4, "disagree": 0}, "on_each_pair's_order": {"agree": 6, "disagree": 0}, "mean_difference": -0.115, "mean_absolute_difference_as_percent_of_the_mean_size": 6.2, "mean_absolute_difference_in_changes_between_members_as_percent_of_their_mean_size": 6.6}}}]}